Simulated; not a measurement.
{"formula": "VMoO5", "space_group": "P1", "property": "magnetic ground state among collinear orders", "method": {"name": "r²SCAN+U+rVV10 (U = 1 eV on V and 2.7 eV on Mo)", "program": "dft", "known_error": "On oxides and halides with a U in our tests, it told rightly whether a magnet has a net moment or is an antiferromagnet in 158 of 184, missed measured ordered moments by 0.3 μB on average, and gave an order to 10 of 11 that really have none. Its competing phases and elements may have used any of our builds. Put on one zero, their energies agreed within 0.13 meV per atom in nine of ten, but about one magnetic run in fifty ended in another state."}, "notes": ["The moments are spins alone, and a site's is that within a sphere whose radius is about 0.4 of its atom's shortest bond. That holds only a third to three quarters of a 4d or 5d ion's spin.", "A label such as V1 counts that element's sites, in the structure's order.", "A U can give moments to a compound with one d electron that really has none, as it does the metal SrVO₃, and VO₂, whose ions really pair."], "caution": "Some of these results are doubtful; see the notes after them.", "values": {"magnetic_order": "ferromagnetic", "kind_of_order_is_decided_in_this_method": true, "net_moment_μB_per_formula_unit": 1.0, "magnetisation_T": 0.13, "site_moments_μB": {"V1": 0.67, "V2": 0.64, "V3": 0.65, "V4": 0.18, "V5": 0.66, "Mo1": 0.08, "Mo2": 0.08, "Mo3": 0.09, "Mo4": 0.1, "Mo5": 0.38, "O1": -0.11, "O4": -0.06, "O5": -0.05, "O9": -0.1, "O10": -0.06, "O15": -0.06, "O20": -0.07, "O21": -0.1, "O24": -0.09, "O25": -0.07}, "list_of_orders": [{"order": "parallel spins", "energy_meV_per_magnetic_atom": 0}, {"order": "spins opposed in none of the V2–V3 pairs at 3.12 Å, none of the V2–V5 pairs at 3.66 Å, none at 3.93 Å, none of the V1–V5 pairs at 4.33 Å and all of the Mo5–V3 pairs at 4.37 Å", "energy_meV_per_magnetic_atom": 0.5}, {"order": "spins opposed in none of the V2–V3 pairs at 3.12 Å, none of the V2–V5 pairs at 3.66 Å, none at 3.93 Å, all of the V1–V5 pairs at 4.33 Å and none of the Mo5–V3 pairs at 4.37 Å", "energy_meV_per_magnetic_atom": 0.9}, {"order": "spins opposed in none of the V2–V3 pairs at 3.12 Å, all of the V2–V5 pairs at 3.66 Å, all at 3.93 Å, none of the V1–V5 pairs at 4.33 Å and none of the Mo5–V3 pairs at 4.37 Å", "energy_meV_per_magnetic_atom": 1.8}]}, "structure": {"cell": {"a": 5.457, "b": 6.304, "c": 13.696, "alpha": 77.04, "beta": 91.87, "gamma": 77.76}, "sites": [["V", "1a", 0, 0, 0], ["V", "1a", 0.0585, 0.7925, 0.5796], ["V", "1a", 0.2034, 0.6016, 0.3926], ["V", "1a", 0.594, 0.7886, 0.1953], ["V", "1a", 0.6567, 0.5965, 0.7727], ["Mo", "1a", 0.2311, 0.4304, 0.9702], ["Mo", "1a", 0.4255, 0.1662, 0.8017], ["Mo", "1a", 0.4367, 0.0167, 0.3784], ["Mo", "1a", 0.8273, 0.3785, 0.5948], ["Mo", "1a", 0.829, 0.2137, 0.1743], ["O", "1a", -0.0399, 0.6733, 0.3143], ["O", "1a", -0.0046, 0.2795, 0.0449], ["O", "1a", 0.0619, 0.5193, 0.524], ["O", "1a", 0.0805, 0.1408, 0.2597], ["O", "1a", 0.1226, 0.7013, 0.9865], ["O", "1a", 0.1715, 0.2612, 0.7154], ["O", "1a", 0.2028, 0.8707, 0.4487], ["O", "1a", 0.2583, 0.1243, 0.9211], ["O", "1a", 0.3023, 0.7205, 0.659], ["O", "1a", 0.3297, 0.2966, 0.3873], ["O", "1a", 0.3504, 0.8805, 0.1153], ["O", "1a", 0.3985, 0.4695, 0.8514], ["O", "1a", 0.4488, 0.7385, 0.3175], ["O", "1a", 0.4853, 0.3333, 0.0574], ["O", "1a", 0.5367, 0.8945, 0.7865], ["O", "1a", 0.5683, 0.4661, 0.5122], ["O", "1a", 0.5817, 0.0783, 0.2504], ["O", "1a", 0.6976, 0.9258, 0.4604], ["O", "1a", 0.6606, 0.3191, 0.7248], ["O", "1a", 0.7045, 0.5194, 0.1824], ["O", "1a", 0.7634, 0.0723, 0.9158], ["O", "1a", 0.813, 0.6555, 0.6516], ["O", "1a", 0.8336, 0.939, 0.1235], ["O", "1a", 0.8939, 0.5233, 0.8572], ["O", "1a", 0.9338, 0.095, 0.5886]], "relaxed_in": "r²SCAN+U+rVV10 (U = 1 eV on V and 2.7 eV on Mo)", "starting_structure": "a calculated one from the Materials Project"}, "ground_state": {"method": "r²SCAN+U+rVV10", "program": "dft", "energy_above_hull_meV_per_atom": 32}, "notes_on_the_results": {"notes": ["By their coarse meshes of k-points, the list's energies can be several meV off.", "The crystal's strongest bonds, judged by their lengths, formed layers before its relaxation, and now form a three-dimensional network.", "The crystal lies 32 meV per atom above another structure of this formula, one from our own calculations in space group P4/n.", "Another structure of this formula, one from the Materials Project in space group P4/n, lies 11 meV per atom below the crystal.", "The pairs that O bridges at over 140° are V–O–V at 3.64 to 3.73 Å (146 to 147°); and Mo–O–V at 3.66 Å (177°).", "This is the lowest state found from 48 collinear starts. The list's distances and energies, per magnetic atom, are from rougher runs with fewer k-points, on the structure relaxed from parallel spins. With the full k-points, and relaxed only where that promised a gain, the best other state lies 0.5 meV per magnetic atom higher. The list leaves out further states, from +1.0 up. The atoms that count as magnetic here are 4/5 of the V and 1/5 of the Mo.", "The electrons with a U may settle in several states, and this is the lowest that a search found in this cell.", "The gap in r²SCAN+U+rVV10 may be too narrow, but a U on Mo or W can also open a gap in a crystal that is really a metal."]}}